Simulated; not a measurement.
{"formula": "InSe3", "space_group": "P1", "property": "lattice thermal conductivity", "of": {"temperature_K": 600}, "method": {"name": "the phonons' Boltzmann equation with three-phonon, four-phonon and isotope scattering, and wave-like tunnelling between branches, on forces from r²SCAN+rVV10", "program": "The DFT code, phono3py 4.13 and FourPhonon 1.3, with our own scripts for the force constants", "known_error": "In our test of r²SCAN+rVV10 near 300 K on 14 crystals of layers or chains, and none of molecules, it was typically a factor of 1.4 from the measured value, and mostly too high."}, "notes": ["The conductivity is a mean over directions, for the perfect lattice as it is at 0 K, whether or not that survives to this temperature.", "The force constants were fitted to the forces in 296 randomly displaced supercells, with Born charges found by perturbation theory with r²SCAN.", "Across weak bonds the value is the least sure: in three layered crystals, other random supercells moved it by 11 to 24%, and the ratio of the best direction to the worst by up to 37%.", "The strongest bonds set the cubic forces' share, which says little of a loosely held atom.", "The carriers' medians are weighted by the heat that each mode carries, and that of the free path needn't be the product of the other two. These medians follow whichever modes still carry the heat, so more scattering can raise them.", "The carriers' speed along a direction is only its part that way, and the figures that name no direction are of the mean.", "Branches are counted from the lowest at each wavevector.", "The phonons' mesh has 1,377 wavevectors, and a listed mode's share of the heat is that of all its equivalent wavevectors together. The modes nearest Γ also stand for the longer waves that the mesh misses, so their shares, and those of the lowest frequencies, depend on the mesh. The four-phonon rates are sampled at random, so the lifetime and share of a mode that is scattered mostly that way can be far off.", "Tunnelling between branches is in the conductivity, and is left out of the shares of the heat and of the medians.", "An element's sites are numbered in the order in which the structure lists them.", "Wavevectors q are in the reciprocal axes of the conventional cell."], "caution": "Some of these results are doubtful; see the notes after them.", "structure": {"cell": {"a": 4.102, "b": 7.622, "c": 8.078, "alpha": 67.22, "beta": 84, "gamma": 81}, "sites": [["In", "1a", 0, 0, 0], ["In", "1a", 0.4339, 0.4613, 0.7293], ["Se", "1a", 0.2597, 0.8247, 0.5396], ["Se", "1a", 0.4144, 0.5359, 0.2465], ["Se", "1a", 0.4706, 0.2672, 0.5252], ["Se", "1a", 0.5559, 0.9015, 0.8641], ["Se", "1a", 0.9059, 0.3609, 0.9621], ["Se", "1a", 0.9793, 0.7258, 0.347]], "relaxed_in": "r²SCAN+rVV10", "starting_structure": "a calculated one from the Alexandria database"}, "values": {"conductivity_W_per_m_K": 0.72, "conductivity_by_axis_W_per_m_K": {"a": 1.1, "b": 0.4, "c": 0.57}, "principal_conductivities_W_per_m_K": [0.33, 0.7, 1.1], "isotopically_pure_conductivity_W_per_m_K": 0.73, "conductivity_in_100_nm_grains_W_per_m_K": 0.62, "conductivity_by_axis_within_one_100_nm_grain_W_per_m_K": {"a": 0.92, "b": 0.34, "c": 0.48}, "frequency_below_which_heat_is_carried_in_100_nm_grains_cm-1": {"50%": 30, "90%": 70}, "percent_of_heat_by_the_lowest_three_branches_in_100_nm_grains": 75, "lattice_thermal_diffusivity_mm2_per_s": 0.51, "isochoric_heat_capacity_MJ_per_m3_K": 1.43, "heat_carriers": {"median_free_path_nm": 10, "median_speed_km_per_s": 1.4, "median_lifetime_ps": 6.3, "percent_of_heat_capacity_that_carries_half_the_heat": 1.3}, "heat_carriers_along_the_best_direction": {"median_speed_km_per_s": 1.2, "median_lifetime_ps": 6.1, "percent_of_heat_capacity_that_carries_half_the_heat": 1.2}, "heat_carriers_along_the_worst_direction": {"median_speed_km_per_s": 1.0, "median_lifetime_ps": 11, "percent_of_heat_capacity_that_carries_half_the_heat": 0.2}, "frequency_below_which_heat_is_carried_cm-1": {"50%": 27, "90%": 66}, "percent_of_heat_by_frequency_cm-1": {"0 to 10": 10, "10 to 20": 23, "20 to 30": 24, "30 to 40": 17, "40 to 50": 9, "50 to 60": 5, "60 to 70": 4, "70 to 80": 3, "80 to 90": 2, "over 90": 3}, "percent_of_heat_by_branch": {"1": 27, "2": 28, "3": 23, "4": 4, "5": 3, "6": 3, "7 to 24": 12}, "modes_that_carry_the_most_heat": [{"branch": 3, "at": "q = (1/17, 0, 0)", "equivalent_wavevectors": 2, "frequency_cm-1": 16, "speed_km_per_s": 3.2, "lifetime_ps": 32, "percent_of_heat": 2.5}, {"branch": 2, "at": "q = (1/17, 0, 0)", "equivalent_wavevectors": 2, "frequency_cm-1": 8, "speed_km_per_s": 1.7, "lifetime_ps": 52, "percent_of_heat": 1.2}, {"branch": 3, "at": "q = (0, 0, 1/9)", "equivalent_wavevectors": 2, "frequency_cm-1": 15, "speed_km_per_s": 3.3, "lifetime_ps": 14, "percent_of_heat": 1.2}, {"branch": 1, "at": "q = (1/17, 0, 0)", "equivalent_wavevectors": 2, "frequency_cm-1": 6, "speed_km_per_s": 1.5, "lifetime_ps": 63, "percent_of_heat": 1.1}, {"branch": 2, "at": "q = (0, 1/9, 0)", "equivalent_wavevectors": 2, "frequency_cm-1": 8, "speed_km_per_s": 1.9, "lifetime_ps": 37, "percent_of_heat": 1.1}, {"branch": 3, "at": "q = (1/17, 0, 1/9)", "equivalent_wavevectors": 2, "frequency_cm-1": 22, "speed_km_per_s": 3.0, "lifetime_ps": 17, "percent_of_heat": 1.1}, {"branch": 3, "at": "q = (1/17, 1/9, 0)", "equivalent_wavevectors": 2, "frequency_cm-1": 17, "speed_km_per_s": 2.9, "lifetime_ps": 17, "percent_of_heat": 1.0}, {"branch": 1, "at": "q = (0, 1/9, 0)", "equivalent_wavevectors": 2, "frequency_cm-1": 7, "speed_km_per_s": 1.4, "lifetime_ps": 68, "percent_of_heat": 1.0}], "heat_capacity_weighted_anharmonic_linewidth_percent_of_frequency": 4.6, "cubic_forces_at_classical_thermal_displacements_percent_of_harmonic": 28, "four_phonon_percent_of_heat_carrying_phonons_scattering": 16, "tunnelling_percent_of_conductivity": 14}, "ground_state": {"method": "r²SCAN+rVV10", "program": "dft", "energy_above_hull_meV_per_atom": 85, "magnetic_order": "none"}, "notes_on_the_results": {"notes": ["The direction of the lowest principal value lies 25° from b.", "The conductivity would be 18% higher without four-phonon scattering, and 2% lower in the relaxation-time approximation.", "Our own correction for the longest sound waves, which phono3py's mesh samples poorly, gives 9% of the conductivity.", "The grains' walls are taken to scatter every phonon. The conductivity in grains includes 0.10 W/(m K) of tunnelling, which was calculated again with the walls' scattering added to the modes' widths. The values by axis within one grain include tunnelling.", "Tunnelling isn't calculated again for the mean values without four-phonon scattering and with one isotope of each element, but is held at 0.10 W/(m K).", "By the fitted force constants, the lowest optical mode at Γ is 43 cm⁻¹, with 54% of its kinetic energy on Se (27% on Se4) and 46% on In (33% on In1 and 13% on In2); and the lowest mode of the waves that double the cell, at q = (0, 1/2, 1/2), is 16 cm⁻¹, with 65% of its kinetic energy on Se (12% on Se3 and 12% on Se5) and 35% on In (18% on In1 and 17% on In2). Under 40 cm⁻¹ the fit can be off by tens of cm⁻¹, and can hide a weak instability. A mode can be low because its atoms are heavy, so these shares needn't show which atom is held most loosely.", "At 600 K its phonons are strongly damped. Heat then also shifts their frequencies, which is left out, and can change the value by a third or more.", "A separate calculation of its harmonic spectrum, by frozen waves, found no imaginary mode at its own wavevectors.", "The remaining notes are on the crystal's structure and ground state.", "Another structure of this formula, one from Alexandria in space group P1 too but with its atoms arranged differently, lies 22 meV per atom below the crystal.", "At its size, the gap in r²SCAN+rVV10 is typically 20 to 40% too narrow, by our tests, and can be under half the real one."]}, "run_times": {"this_property": ["Drawing of randomly displaced supercells: 2 s on 4 vCPUs (AMD EPYC).", "r²SCAN+rVV10 single point, 224 runs: from 6 s (24 atoms, 12 k-points) to 30 s (40 atoms, 18 k-points) on 16 vCPUs (AMD EPYC), summing to 47 min.", "r²SCAN+rVV10 single point, 76 runs (24 atoms): from 12 s to 23 s (both of those: 2×2×2 k-mesh) on 4 vCPUs (AMD EPYC), summing to 22 min.", "r²SCAN DFPT permittivity and Born charges with their ground state (8 atoms, 96 k-points, further k-points of its own for the field's response): 89 s on 16 vCPUs (AMD EPYC).", "phono3py and FourPhonon, phonon Boltzmann transport with three-phonon scattering and randomly sampled four-phonon processes, after a fit of force constants to given forces (8 atoms, 1,377 three-phonon q-points): 16 min on 16 vCPUs (AMD EPYC).", "Together these used 18 vCPU-hours."]}}